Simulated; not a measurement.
{"formula": "C16H15IN2", "space_group": "P-1", "property": "Bader charges", "method": {"name": "r²SCAN+rVV10, with Bader's analysis of the density", "program": "our DFT code", "known_error": "In our tests on over 100 crystals, our DFT code's and VASP's mean charges of an element differed by 0.01 e in the median, and by about 0.3 e at most, in perchlorates, where our DFT code's match a calculation with all the electrons."}, "notes": ["Sites are numbered by element in the order of the structure's list, and are given only where an element's atoms differ by 0.05 e or more.", "A Bader charge is not an oxidation state: in a salt it's usually smaller, and in an alloy it also counts how the atoms share the space.", "Our own script averages the atoms' charges, and gives any maximum of the density on a bond between two like atoms of a non-metal or metalloid to those atoms.", "The values leave out spin–orbit coupling."], "caution": "The crystal's structure or ground state is in some doubt; see the notes after the results.", "values": {"mean_charges_e": {"C": 0.12, "H": 0.1, "N": -1.35, "I": -0.73}, "charges_of_unlike_sites_e": {"C1": 0.01, "C2": 0.45, "C3": 0.02, "C4": -0.01, "C5": 0.01, "C6": -0.03, "C7": -0.04, "C8": 0.44, "C9": -0.03, "C10": 0.28, "C11": -0.02, "C12": -0.04, "C13": 0.02, "C14": 0.38, "C15": 0.0, "C16": 0.43, "H1": 0.12, "H2": 0.06, "H3": 0.06, "H4": 0.04, "H5": 0.08, "H6": 0.11, "H7": 0.08, "H8": 0.05, "H9": 0.08, "H10": 0.06, "H11": 0.12, "H12": 0.07, "H13": 0.48, "H14": 0.1, "H15": 0.06}, "mean_basin_volumes_Å3": {"C": 10.4, "H": 6.3, "N": 12.7, "I": 57.2}}, "structure": {"cell": {"a": 8.007, "b": 9.115, "c": 10.704, "alpha": 73.8, "beta": 70.69, "gamma": 75.58}, "sites": [["C", "2i", 0.0087, 0.2565, 0.0709], ["C", "2i", 0.0218, 0.6583, 0.7273], ["C", "2i", 0.0624, 0.2413, 0.1877], ["C", "2i", 0.0943, 0.1653, 0.9703], ["C", "2i", 0.1385, 0.6256, 0.9478], ["C", "2i", 0.1657, 0.0622, 0.6734], ["C", "2i", 0.1715, 0.0341, 0.5511], ["C", "2i", 0.2197, 0.5298, 0.8587], ["C", "2i", 0.2346, 0.0451, 0.9732], ["C", "2i", 0.2467, 0.4411, 0.6561], ["C", "2i", 0.2866, 0.9674, 0.7439], ["C", "2i", 0.2947, 0.9132, 0.4966], ["C", "2i", 0.3191, 0.9562, 0.8719], ["C", "2i", 0.4092, 0.8459, 0.6868], ["C", "2i", 0.4157, 0.817, 0.5644], ["C", "2i", 0.4573, 0.8297, 0.8842], ["H", "2i", 0.0165, 0.3377, 0.3617], ["H", "2i", 0.0361, 0.1973, 0.8863], ["H", "2i", 0.0644, 0.1545, 0.7121], ["H", "2i", 0.0749, 0.1056, 0.4983], ["H", "2i", 0.1709, 0.1515, 0.2123], ["H", "2i", 0.188, 0.6097, 0.0345], ["H", "2i", 0.1427, 0.4013, 0.6357], ["H", "2i", 0.288, 0.0086, 0.0605], ["H", "2i", 0.3243, 0.5053, 0.5613], ["H", "2i", 0.2946, 0.8925, 0.4015], ["H", "2i", 0.335, 0.4398, 0.8676], ["H", "2i", 0.334, 0.3438, 0.7011], ["H", "2i", 0.4028, 0.3364, 0.236], ["H", "2i", 0.5139, 0.7804, 0.9686], ["H", "2i", 0.488, 0.2774, 0.4754], ["N", "2i", 0.1601, 0.5443, 0.7509], ["N", "2i", 0.4883, 0.2336, 0.2258], ["I", "2i", 0.2723, 0.6168, 0.2758]], "relaxed_in": "r²SCAN+rVV10", "starting_structure": "a measured one from the Crystallography Open Database"}, "ground_state": {"method": "r²SCAN+rVV10", "program": "our DFT code", "energy_above_hull_meV_per_atom": 173, "magnetic_order": "none"}, "notes_on_the_results": {"notes": ["The remaining notes are on the crystal's structure and ground state.", "Its volume ends 6% smaller than in the measured structure from which it began. The calculation leaves out thermal and zero-point expansion.", "In our tests on crystals of molecules, so narrow a gap in r²SCAN+rVV10 was typically 25 to 40% narrower than HSE06's, which may itself be too narrow."]}, "run_times": {"this_property": ["Our DFT code, r²SCAN+rVV10 single point with Bader charges (68 atoms, 60 k-points): 40 s on 16 vCPUs (AMD EPYC)."]}}